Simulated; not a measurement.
{"material": "In(101) on Y₂Si₂O₇(110) (thortveitite structure)", "family": "metal films on oxides and halides", "design": {"metal": "In(101)", "substrate": "Y2Si2O7(110)"}, "interface": "In(101) on Y₂Si₂O₇(110) (thortveitite structure)", "metal_structure": "body-centred tetragonal", "model": "A clean film on a clean face, at 0 K. It is strained to a common cell with at least six of its atoms to a layer, and never to a smaller one or a multiple of that, even where the two lattices match, so it usually meets the face at many different sites. The work of adhesion is the work to part them, or twice the metal's surface energy if that is less. The contact angle follows from it by the Young–Dupré equation.", "method": "r²SCAN+rVV10 with PAW at 450 eV, in the DFT code. The learned potential PET-MAD searched for the face's reconstruction and the film's placing, and DFT relaxed the lowest that it found, with the ceramic's lower half held and the film's outer layers rigid. There is no dipole correction. Each material's crystal and surface energy, and an insulator's band edges, were calculated once beforehand, and aren't among this design's timed runs.", "check_against_measurements": {"summary": "The work of adhesion was compared with published wetting, mostly read at second hand (Harding 1970, Ogino 1973, Li 1992, Gladkikh 2015, and others). Nearly all is of liquid drops, whose works were divided by 0.78, the median ratio of the liquids' measured tensions to the calculated surface energies. On 46 pairs, changes were 0.73 J/m² off, against 0.84 for predicting none, but changes of substrate alone were no better than predicting none, and Fe, Co and Ni on silica came out about 1 J/m² too low. So the least change is supported only for a change of metal. A single contact angle, fitted to all pairs, does better, at 0.60. Pairs that reacted in the laboratory were left out, though some are allowed here, such as Ti on MgO. The angle was not scored, and the height and the barrier are unchecked. Three pairs that were found later, on Y₂O₃ and BaTiO₃, were missed by 0.4 to 0.6 J/m², and leave those figures nearly as they are. Only 16 of the listed crystals were compared, so the rest are unchecked, as are films of Sb, Bi and compounds.", "properties": {"work of adhesion": {"bar": "missed, with an error in a change of 0.73 J/m² where at most 0.45 was allowed, and 73% of signs right where 80% were needed", "least_change_taken_as_resolved": "0.8 J/m²"}}, "failed": {"a work of adhesion's change between two substrates": "an error in a change of 0.68 J/m², against a bar of 0.45 and 0.60 for predicting no change"}}, "work_of_adhesion_J_per_m2": 0.53, "work_to_part_J_per_m2": 0.53, "work_to_part_before_sides_relax_J_per_m2": 0.66, "work_to_part_by_PET_MAD_J_per_m2": 0.32, "given_back_as_sides_relax_J_per_m2": {"film": 0.06, "ceramic": 0.07}, "contact_angle_degrees": 88, "metal_surface_energy_J_per_m2": 0.52, "ceramic_surface_energy_mean_of_both_faces_J_per_m2": 1.31, "first_layer_above_highest_ceramic_atom_angstrom": 2.56, "first_layer_to_nearest_ceramic_atom": {"In–O": {"least_angstrom": 2.31, "mean_angstrom": 3.11, "film_atoms": 11, "film_atoms_near_the_least": 4, "near_means_within_angstrom": 0.35}, "In–Y": {"least_angstrom": 3.46, "mean_angstrom": 3.67, "film_atoms": 11, "film_atoms_near_the_least": 10, "near_means_within_angstrom": 0.35}, "In–Si": {"least_angstrom": 3.36, "mean_angstrom": 4.1, "film_atoms": 11, "film_atoms_near_the_least": 3, "near_means_within_angstrom": 0.35}}, "in_the_top_angstrom_of_a_cell_of_the_bare_face": "2 O, 1 Y and 1 Si", "area_angstrom2": 105.7, "film_principal_strains": [0.0189, -0.0067], "angle_as_laid_between_film_shortest_in_plane_bond_and_face_shortest_repeat_degrees": 51.4, "k_mesh": [5, 2, 1], "electron_barrier_with_HSE06_edges_eV": 2.31, "ceramic_HSE06_gap_on_its_mesh_eV": 6.62, "barrier_range_over_the_middle_atoms_eV": 0.58, "barrier_definition": "The bulk's HSE06 conduction edge, lined up on the electrostatic potential at the slab's middle atoms, less the slab's r²SCAN+rVV10 Fermi level. The range is the span of those atoms' line-ups. That span is between single sites of a thin, relaxed slab, and isn't the mean's error. In 173 test designs the innermost atoms alone moved the mean by at most about 0.25 eV.", "bulk_HSE06_and_r2SCAN_edges_seconds_on_16_CPUs": 20, "crystals": ["Y₂Si₂O₇ is indexed in C2/m, with a = 6.875 Å, b = 8.963 Å, c = 4.717 Å, β = 101.7°, as DFT relaxed it. It started from the Crystallography Open Database's entry 2013549, which PET-MAD relaxed first."], "structure_relaxed_by_PET_MAD": {"cell_angstrom": [[-0.699, 5.605, 0.0], [-18.868, 0.0, 0.0], [0.0, 0.0, 31.356]], "elements": ["O", "O", "O", "O", "O", "O", "O", "O", "Y", "Y", "Y", "Y", "Si", "Si", "Si", "Si", "O", "O", "O", "O", "O", "O", "O", "O", "O", "O", "O", "O", "Si", "Si", "Si", "Si", "Y", "Y", "Y", "Y", "O", "O", "O", "O", "O", "O", "O", "O", "O", "O", "O", "O", "O", "O", "O", "O", "Y", "Y", "Y", "Y", "Si", "Si", "Si", "Si", "O", "O", "O", "O", "O", "O", "O", "O", "O", "O", "O", "O", "Si", "Si", "Si", "Si", "Y", "Y", "Y", "Y", "O", "O", "O", "O", "O", "O", "O", "O", "In", "In", "In", "In", "In", "In", "In", "In", "In", "In", "In", "In", "In", "In", "In", "In", "In", "In", "In", "In", "In", "In", "In", "In", "In", "In", "In", "In", "In", "In", "In", "In", "In", "In", "In", "In", "In", "In", "In", "In", "In", "In", "In", "In"], "positions_angstrom": [[-12.356, 3.027, 5.726], [-7.64, 3.027, 5.726], [-2.923, 3.027, 5.726], [-17.073, 3.027, 5.726], [-9.166, 0.73, 5.5], [-4.449, 0.73, 5.5], [-18.6, 0.73, 5.5], [-13.883, 0.73, 5.5], [-11.384, 4.925, 6.073], [-6.667, 4.925, 6.073], [-1.95, 4.925, 6.073], [-16.101, 4.925, 6.073], [-13.034, 1.747, 6.428], [-8.317, 1.747, 6.428], [-3.6, 1.747, 6.428], [-17.751, 1.747, 6.428], [-11.913, 0.748, 7.148], [-7.196, 0.748, 7.148], [-2.479, 0.748, 7.148], [-16.63, 0.748, 7.148], [-13.953, 2.3, 7.691], [-9.236, 2.3, 7.691], [-4.519, 2.3, 7.691], [-18.67, 2.3, 7.691], [-10.73, 4.511, 8.093], [-6.013, 4.511, 8.093], [-1.296, 4.511, 8.093], [-15.447, 4.511, 8.093], [-9.861, 3.315, 8.805], [-5.144, 3.315, 8.805], [-0.427, 3.315, 8.805], [-14.578, 3.315, 8.805], [-11.519, 0.303, 9.303], [-6.802, 0.303, 9.303], [-2.085, 0.303, 9.303], [-16.236, 0.303, 9.303], [-13.405, 4.018, 9.692], [-8.688, 4.018, 9.692], [-3.972, 4.018, 9.692], [-18.122, 4.018, 9.692], [-10.81, 2.366, 9.723], [-6.093, 2.366, 9.723], [-1.376, 2.366, 9.723], [-15.527, 2.366, 9.723], [-12.926, 1.017, 10.875], [-8.238, 1.018, 10.901], [-3.486, 1.017, 10.897], [-17.655, 1.008, 10.896], [-11.102, 5.016, 11.087], [-6.383, 5.062, 11.113], [-1.658, 5.008, 11.067], [-15.812, 5.043, 11.108], [-12.268, 3.103, 11.392], [-7.54, 3.109, 11.346], [-2.826, 3.107, 11.396], [-16.988, 3.105, 11.356], [-13.86, 0.129, 11.867], [-9.169, 0.106, 11.877], [-4.42, 0.122, 11.884], [-18.602, 0.104, 11.865], [-13.703, 4.577, 12.654], [-9.003, 4.536, 12.624], [-4.279, 4.543, 12.642], [-18.449, 4.544, 12.644], [-9.755, 1.189, 12.961], [-4.909, 1.27, 12.959], [-0.344, 1.22, 12.897], [-14.371, 1.304, 12.899], [-11.771, 2.737, 13.607], [-7.07, 2.677, 13.482], [-2.299, 2.804, 13.606], [-16.523, 2.681, 13.497], [-10.639, 1.715, 14.239], [-5.927, 1.713, 14.167], [-1.223, 1.702, 14.194], [-15.369, 1.702, 14.137], [-13.047, 4.146, 14.696], [-8.226, 4.136, 14.618], [-3.595, 4.182, 14.699], [-17.683, 4.13, 14.65], [-14.595, 2.676, 15.187], [-9.719, 2.635, 15.21], [-5.173, 2.718, 15.205], [-0.247, 2.531, 15.202], [-11.275, 0.424, 14.981], [-6.526, 0.396, 14.844], [-1.903, 0.442, 14.899], [-15.933, 0.366, 14.808], [-3.94, 0.312, 17.848], [-5.916, 2.885, 17.473], [-7.452, -0.013, 17.855], [-9.236, 2.68, 17.607], [-11.564, 5.682, 17.506], [-12.442, 2.78, 17.941], [-14.815, 5.505, 17.867], [-15.605, 2.547, 17.393], [-18.252, 4.95, 18.001], [-18.848, 1.972, 17.396], [-2.667, 3.381, 18.0], [-4.605, 4.208, 20.539], [-5.893, 1.196, 20.443], [-7.88, 3.757, 20.529], [-9.255, 0.791, 20.506], [-11.191, 3.42, 20.573], [-12.572, 0.365, 20.537], [-14.64, 2.942, 20.477], [-16.647, 5.495, 20.521], [-17.981, 2.368, 20.53], [-20.101, 4.845, 20.496], [-2.489, 1.669, 20.523], [-3.191, 5.564, 23.156], [-4.525, 2.507, 23.156], [-6.558, 5.055, 23.156], [-7.892, 1.998, 23.156], [-9.925, 4.545, 23.156], [-11.259, 1.488, 23.156], [-13.292, 4.036, 23.156], [-14.626, 0.979, 23.156], [-16.659, 3.526, 23.156], [-17.992, 0.469, 23.156], [-20.026, 3.017, 23.156], [-4.444, 0.524, 25.856], [-6.477, 3.071, 25.856], [-8.51, 5.619, 25.856], [-9.844, 2.562, 25.856], [-11.877, 5.109, 25.856], [-13.211, 2.052, 25.856], [-15.244, 4.6, 25.856], [-16.578, 1.542, 25.856], [-18.611, 4.09, 25.856], [-19.945, 1.033, 25.856], [-3.11, 3.58, 25.856]]}, "structure_relaxed_by_DFT": {"cell_angstrom": [[-0.699, 5.605, 0.0], [-18.868, 0.0, 0.0], [0.0, 0.0, 31.356]], "elements": ["O", "O", "O", "O", "O", "O", "O", "O", "Y", "Y", "Y", "Y", "Si", "Si", "Si", "Si", "O", "O", "O", "O", "O", "O", "O", "O", "O", "O", "O", "O", "Si", "Si", "Si", "Si", "Y", "Y", "Y", "Y", "O", "O", "O", "O", "O", "O", "O", "O", "O", "O", "O", "O", "O", "O", "O", "O", "Y", "Y", "Y", "Y", "Si", "Si", "Si", "Si", "O", "O", "O", "O", "O", "O", "O", "O", "O", "O", "O", "O", "Si", "Si", "Si", "Si", "Y", "Y", "Y", "Y", "O", "O", "O", "O", "O", "O", "O", "O", "In", "In", "In", "In", "In", "In", "In", "In", "In", "In", "In", "In", "In", "In", "In", "In", "In", "In", "In", "In", "In", "In", "In", "In", "In", "In", "In", "In", "In", "In", "In", "In", "In", "In", "In", "In", "In", "In", "In", "In", "In", "In", "In", "In"], "positions_angstrom": [[-12.356, 3.027, 5.726], [-7.64, 3.027, 5.726], [-2.923, 3.027, 5.726], [-17.073, 3.027, 5.726], [-9.166, 0.73, 5.5], [-4.449, 0.73, 5.5], [-18.6, 0.73, 5.5], [-13.883, 0.73, 5.5], [-11.384, 4.925, 6.073], [-6.667, 4.925, 6.073], [-1.95, 4.925, 6.073], [-16.101, 4.925, 6.073], [-13.034, 1.747, 6.428], [-8.317, 1.747, 6.428], [-3.6, 1.747, 6.428], [-17.751, 1.747, 6.428], [-11.913, 0.748, 7.148], [-7.196, 0.748, 7.148], [-2.479, 0.748, 7.148], [-16.63, 0.748, 7.148], [-13.953, 2.3, 7.691], [-9.236, 2.3, 7.691], [-4.519, 2.3, 7.691], [-18.67, 2.3, 7.691], [-10.73, 4.511, 8.093], [-6.013, 4.511, 8.093], [-1.296, 4.511, 8.093], [-15.447, 4.511, 8.093], [-9.861, 3.315, 8.805], [-5.144, 3.315, 8.805], [-0.427, 3.315, 8.805], [-14.578, 3.315, 8.805], [-11.519, 0.303, 9.303], [-6.802, 0.303, 9.303], [-2.085, 0.303, 9.303], [-16.236, 0.303, 9.303], [-13.405, 4.018, 9.692], [-8.688, 4.018, 9.692], [-3.972, 4.018, 9.692], [-18.122, 4.018, 9.692], [-10.81, 2.366, 9.723], [-6.093, 2.366, 9.723], [-1.376, 2.366, 9.723], [-15.527, 2.366, 9.723], [-12.935, 1.021, 10.827], [-8.247, 1.022, 10.853], [-3.499, 1.023, 10.842], [-17.667, 1.014, 10.845], [-11.103, 5.014, 11.068], [-6.391, 5.064, 11.095], [-1.661, 5.005, 11.051], [-15.82, 5.043, 11.082], [-12.275, 3.102, 11.402], [-7.552, 3.106, 11.353], [-2.839, 3.105, 11.403], [-16.996, 3.103, 11.356], [-13.87, 0.147, 11.834], [-9.179, 0.13, 11.854], [-4.432, 0.15, 11.854], [-18.611, 0.127, 11.838], [-13.721, 4.604, 12.633], [-9.005, 4.581, 12.622], [-4.29, 4.587, 12.629], [-18.451, 4.594, 12.642], [-9.779, 1.27, 12.876], [-4.915, 1.36, 12.871], [-0.363, 1.304, 12.804], [-14.382, 1.37, 12.816], [-11.797, 2.766, 13.598], [-7.118, 2.655, 13.474], [-2.332, 2.81, 13.596], [-16.565, 2.659, 13.482], [-10.652, 1.736, 14.196], [-5.916, 1.737, 14.128], [-1.216, 1.732, 14.143], [-15.358, 1.722, 14.092], [-13.06, 4.188, 14.691], [-8.224, 4.153, 14.618], [-3.608, 4.209, 14.698], [-17.673, 4.149, 14.649], [-14.612, 2.712, 15.136], [-9.725, 2.649, 15.167], [-5.197, 2.762, 15.162], [-0.249, 2.554, 15.155], [-11.269, 0.431, 14.903], [-6.426, 0.367, 14.778], [-1.843, 0.436, 14.832], [-15.85, 0.35, 14.748], [-4.001, 0.422, 17.85], [-6.002, 2.959, 17.513], [-7.388, 0.014, 17.852], [-9.432, 2.688, 17.572], [-11.476, 5.508, 17.683], [-12.618, 2.567, 17.946], [-14.87, 5.341, 17.832], [-15.732, 2.378, 17.366], [-18.327, 4.866, 17.975], [-19.021, 1.874, 17.361], [-2.706, 3.46, 18.009], [-4.654, 4.27, 20.474], [-5.878, 1.268, 20.422], [-7.906, 3.766, 20.441], [-9.249, 0.813, 20.442], [-11.219, 3.42, 20.494], [-12.58, 0.353, 20.458], [-14.723, 2.947, 20.393], [-16.669, 5.551, 20.44], [-18.008, 2.395, 20.431], [-20.135, 4.921, 20.451], [-2.449, 1.737, 20.482], [-3.147, 5.551, 23.085], [-4.48, 2.494, 23.085], [-6.514, 5.042, 23.085], [-7.847, 1.985, 23.085], [-9.88, 4.532, 23.085], [-11.214, 1.475, 23.085], [-13.247, 4.023, 23.085], [-14.581, 0.966, 23.085], [-16.614, 3.513, 23.085], [-17.948, 0.456, 23.085], [-19.981, 3.004, 23.085], [-4.4, 0.51, 25.784], [-6.433, 3.058, 25.784], [-8.466, 5.606, 25.784], [-9.8, 2.548, 25.784], [-11.833, 5.096, 25.784], [-13.167, 2.039, 25.784], [-15.2, 4.586, 25.784], [-16.534, 1.529, 25.784], [-18.567, 4.077, 25.784], [-19.9, 1.02, 25.784], [-3.066, 3.567, 25.784]]}, "run_times": ["search of a film's placings with PET-MAD (132 atoms): 110 s on 16 vCPUs (AMD EPYC).", "r²SCAN+rVV10 relaxation of a slab, 5 runs (44 to 132 atoms): 64 to 613 s each on 16 vCPUs (AMD EPYC, Intel Xeon).", "r²SCAN+rVV10 levels of a slab (132 atoms): 101 s on 16 vCPUs (AMD EPYC)."]}